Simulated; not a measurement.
{"material": "amorphous Y₀.₇Sc₀.₃O₁.₀₉N₀.₂₇ on Ge", "family": "amorphous insulators on silicon, germanium and other cubic channels", "design": {"channel": "Ge", "host": "Y", "guest": "Sc", "share": 0.3, "nitrogen": 0.2}, "what": "one periodic stack of amorphous Y₀.₇Sc₀.₃O₁.₀₉N₀.₂₇ and Ge(001), with two interfaces", "formula": "Sc16Y37Ge88N17O70", "method": "A stack is periodic, with two abrupt interfaces on Ge(001), and has no native oxide, interlayer, hydrogen or fixed charge. The insulator has just enough extra anions to take the electrons of the faces' cut bonds. The insulator was melted and quenched between the faces by the learned potential PET-MAD, with every mass set to 25 u, under restraints that keep the channel whole, its back bonds free of anions, the anions apart and the film unpolarised. Then r²SCAN relaxed it for up to about eight steps at one k-point, with the channel's inner planes held, and lined up the two sides by the potentials at their atoms. The insulator's edges are medians over 6 cells of the glass alone, which PET-MAD quenched and r²SCAN relaxed. They are from PBE0 with 1/ε∞ of exact exchange, in one snapshot of PET-MAD's zero-point and 300 K vibrations. The channel's edges are HSE06's at r²SCAN's lattice, with the valence edge raised as spin–orbit coupling raises r²SCAN's. The code is our DFT code, but for the channel's lattice and spin–orbit shift and the glass's ε∞, which are VASP's.", "check_against_measurements": {"summary": "This method failed its check, against internal photoemission from one group on 12 channels and photoemission from seven groups on silicon. Between channels, a change in the insulator's conduction edge over the channel's valence edge was 0.68 eV off (root mean square), where 0.5 was allowed and predicting no change gives 0.70. A change of insulator was 0.69 eV off for electrons, against 0.64, and 0.87 for holes, against 0.92. Without silica, both were about twice as far off as predicting no change. Against internal photoemission, the conduction edges of insulators other than silica lay 0.5 eV too low on silicon, on average, and 0.5 eV too high on germanium. Barriers for holes were 0.7 eV too high on average, and Al₂O₃'s and HfO₂'s on silicon 0.9 to 2.3 eV too high. Nine of the alloy channels weren't compared, SiGe among them. The channel's gap, which the barrier for electrons subtracts, is unchecked, as are the density, the permittivity and the bonds.", "properties": {}}, "caveats": ["The potential feels no long-range field, and it sets where the ions near the interface end up, and so the interface's dipole. Melting eight pairs again in r²SCAN moved their mean barriers by up to 0.7 eV, and the standard errors leave that out.", "A stack has a gap if r²SCAN gives it over 0.3 eV at its one k-point. The others are averaged in, and the mean is unsound if they are the majority.", "By our own rule, a cell is partly crystallised if its cations' strongest Bragg peak is over half a perfect crystal's. Glassy ones have 0.15 to 0.4 of it, and some lie between.", "The hybrid's gaps of these glasses can miss those of real films by about 2 eV either way. Silica's is 9.9 eV against a measured 8.9 (Afanas'ev and Stesmans, 2000)."], "this_stack": {"electron_barrier_ev": 2.04, "hole_barrier_ev": 1.53, "r2scan_gap_at_one_k_point_ev": 0.415}, "mean_of_all_stacks": {"electron_barrier_ev": 1.986, "hole_barrier_ev": 1.583, "percent_with_a_gap": 50.0}, "partly_crystallised": false, "strongest_bragg_peak_of_the_cations": 0.232, "mean_atom_of_the_channel_faces": {"bonds_to_insulator_anions": 1.812, "bonds_to_insulator_cations": 0.0, "bonds_along_the_face": 0.125, "share_with_under_four_bonds": 0.188}, "largest_force_left_ev_angstrom": 0.256, "quench_ps": 14.1, "structure_from_learned_potential": {"lattice_angstrom": [[11.361, 0.0, 0.0], [0.0, 11.361, 0.0], [0.0, 0.0, 31.625]], "sites_fractional": [["Ge", 0.0169, 0.9961, 0.4502], ["Ge", 0.2572, 0.2721, 0.4506], ["Ge", 0.9924, 0.4872, 0.4501], ["Ge", 0.2967, 0.7821, 0.4544], ["Ge", 0.4723, 0.0045, 0.4725], ["Ge", 0.7623, 0.2653, 0.461], ["Ge", 0.5277, 0.5159, 0.4424], ["Ge", 0.8049, 0.789, 0.4579], ["Ge", 0.1277, 0.3788, 0.4028], ["Ge", 0.3791, 0.1239, 0.4122], ["Ge", 0.1462, 0.877, 0.4058], ["Ge", 0.3803, 0.632, 0.4056], ["Ge", 0.6353, 0.3657, 0.4046], ["Ge", 0.8818, 0.1318, 0.408], ["Ge", 0.6342, 0.8982, 0.4158], ["Ge", 0.8773, 0.6302, 0.4064], ["Ge", 0.001, 0.2504, 0.3595], ["Ge", 0.2577, 0.0071, 0.3604], ["Ge", 0.0078, 0.7525, 0.3614], ["Ge", 0.2549, 0.5067, 0.3599], ["Ge", 0.5, 0.2466, 0.3618], ["Ge", 0.756, 0.0051, 0.3626], ["Ge", 0.5126, 0.762, 0.3634], ["Ge", 0.7524, 0.5034, 0.36], ["Ge", 0.125, 0.125, 0.3143], ["Ge", 0.375, 0.375, 0.3143], ["Ge", 0.125, 0.625, 0.3143], ["Ge", 0.375, 0.875, 0.3143], ["Ge", 0.625, 0.125, 0.3143], ["Ge", 0.875, 0.375, 0.3143], ["Ge", 0.625, 0.625, 0.3143], ["Ge", 0.875, 0.875, 0.3143], ["Ge", 0.0, 0.0, 0.2694], ["Ge", 0.25, 0.25, 0.2694], ["Ge", 0.0, 0.5, 0.2694], ["Ge", 0.25, 0.75, 0.2694], ["Ge", 0.5, 0.0, 0.2694], ["Ge", 0.75, 0.25, 0.2694], ["Ge", 0.5, 0.5, 0.2694], ["Ge", 0.75, 0.75, 0.2694], ["Ge", 0.125, 0.375, 0.2245], ["Ge", 0.375, 0.125, 0.2245], ["Ge", 0.125, 0.875, 0.2245], ["Ge", 0.375, 0.625, 0.2245], ["Ge", 0.625, 0.375, 0.2245], ["Ge", 0.875, 0.125, 0.2245], ["Ge", 0.625, 0.875, 0.2245], ["Ge", 0.875, 0.625, 0.2245], ["Ge", 0.0, 0.25, 0.1796], ["Ge", 0.25, 0.0, 0.1796], ["Ge", 0.0, 0.75, 0.1796], ["Ge", 0.25, 0.5, 0.1796], ["Ge", 0.5, 0.25, 0.1796], ["Ge", 0.75, 0.0, 0.1796], ["Ge", 0.5, 0.75, 0.1796], ["Ge", 0.75, 0.5, 0.1796], ["Ge", 0.125, 0.125, 0.1347], ["Ge", 0.375, 0.375, 0.1347], ["Ge", 0.125, 0.625, 0.1347], ["Ge", 0.375, 0.875, 0.1347], ["Ge", 0.625, 0.125, 0.1347], ["Ge", 0.875, 0.375, 0.1347], ["Ge", 0.625, 0.625, 0.1347], ["Ge", 0.875, 0.875, 0.1347], ["Ge", 0.0063, 0.9931, 0.0877], ["Ge", 0.2514, 0.2501, 0.0876], ["Ge", 0.0002, 0.4939, 0.0896], ["Ge", 0.252, 0.7535, 0.0871], ["Ge", 0.4997, 0.9941, 0.0891], ["Ge", 0.7484, 0.2531, 0.091], ["Ge", 0.4937, 0.4999, 0.0883], ["Ge", 0.7551, 0.7447, 0.0895], ["Ge", 0.1263, 0.3773, 0.0412], ["Ge", 0.3745, 0.1185, 0.0439], ["Ge", 0.1295, 0.8704, 0.0368], ["Ge", 0.3734, 0.6265, 0.0405], ["Ge", 0.6121, 0.3631, 0.0465], ["Ge", 0.877, 0.1284, 0.0492], ["Ge", 0.62, 0.858, 0.0457], ["Ge", 0.8711, 0.6102, 0.0441], ["Ge", 0.0082, 0.2328, 0.9986], ["Ge", 0.2413, 0.0255, 0.9912], ["Ge", 0.0408, 0.6868, 0.0036], ["Ge", 0.2102, 0.541, 0.9979], ["Ge", 0.522, 0.2121, 0.9984], ["Ge", 0.7331, 0.0122, 0.0108], ["Ge", 0.5209, 0.7202, 0.9914], ["Ge", 0.7196, 0.4958, 0.0015], ["Y", 0.9557, 0.3538, 0.8177], ["O", 0.8684, 0.9743, 0.7179], ["O", 0.551, 0.6037, 0.6508], ["O", 0.2022, 0.1628, 0.5833], ["Y", 0.2361, 0.851, 0.6573], ["Y", 0.3368, 0.7222, 0.5609], ["O", 0.111, 0.1196, 0.984], ["O", 0.5583, 0.8724, 0.6498], ["Sc", 0.8792, 0.6592, 0.699], ["O", 0.7169, 0.7959, 0.9073], ["Sc", 0.8355, 0.6349, 0.8249], ["O", 0.0025, 0.4404, 0.6484], ["Y", 0.3505, 0.3951, 0.8478], ["O", 0.0496, 0.4693, 0.7766], ["O", 0.6922, 0.3272, 0.6834], ["O", 0.9637, 0.2441, 0.9441], ["O", 0.7266, 0.7468, 0.7034], ["N", 0.2821, 0.0349, 0.9368], ["O", 0.0921, 0.0571, 0.4962], ["O", 0.8484, 0.4917, 0.7047], ["Y", 0.1281, 0.9965, 0.5719], ["Y", 0.3423, 0.876, 0.8967], ["Sc", 0.5649, 0.2516, 0.6433], ["Y", 0.7783, 0.1699, 0.9301], ["Y", 0.0251, 0.8486, 0.7481], ["O", 0.4425, 0.8357, 0.8327], ["O", 0.7837, 0.3938, 0.9655], ["N", 0.4183, 0.8532, 0.483], ["O", 0.9327, 0.2115, 0.6593], ["O", 0.5872, 0.9115, 0.7345], ["O", 0.8118, 0.8995, 0.6272], ["N", 0.6306, 0.1039, 0.9787], ["N", 0.3272, 0.3177, 0.7826], ["N", 0.7066, 0.5135, 0.5766], ["O", 0.892, 0.7093, 0.7641], ["Y", 0.1348, 0.5791, 0.6466], ["N", 0.4884, 0.7924, 0.9418], ["O", 0.2553, 0.5578, 0.8372], ["Y", 0.0151, 0.3851, 0.7161], ["O", 0.504, 0.2502, 0.8511], ["Y", 0.791, 0.5269, 0.5149], ["O", 0.5189, 0.2987, 0.5736], ["O", 0.4944, 0.0104, 0.8942], ["N", 0.8111, 0.282, 0.8728], ["O", 0.9865, 0.9826, 0.89], ["O", 0.6418, 0.2973, 0.7753], ["Sc", 0.4096, 0.1649, 0.904], ["O", 0.4086, 0.0625, 0.7964], ["N", 0.2445, 0.3124, 0.5036], ["O", 0.3144, 0.6754, 0.643], ["O", 0.2942, 0.8986, 0.5914], ["Y", 0.7544, 0.8547, 0.7689], ["O", 0.9829, 0.8584, 0.5661], ["O", 0.3547, 0.9101, 0.7048], ["O", 0.6742, 0.3394, 0.5047], ["O", 0.8045, 0.962, 0.9632], ["O", 0.2163, 0.9858, 0.8453], ["Y", 0.1236, 0.6047, 0.8906], ["O", 0.149, 0.0123, 0.7525], ["O", 0.7249, 0.2519, 0.6012], ["Y", 0.2011, 0.5888, 0.7713], ["N", 0.4884, 0.0865, 0.5215], ["Sc", 0.4882, 0.0244, 0.6897], ["O", 0.4699, 0.1841, 0.7172], ["N", 0.5915, 0.5722, 0.4887], ["O", 0.946, 0.0897, 0.5662], ["Y", 0.0974, 0.2835, 0.6224], ["O", 0.2639, 0.2341, 0.8758], ["Y", 0.8108, 0.4165, 0.6329], ["Sc", 0.0806, 0.8639, 0.8457], ["Sc", 0.6265, 0.9324, 0.9294], ["O", 0.2204, 0.7274, 0.5002], ["Sc", 0.4774, 0.22, 0.7805], ["O", 0.152, 0.7782, 0.7919], ["N", 0.6224, 0.5997, 0.9756], ["O", 0.1778, 0.7858, 0.8919], ["Y", 0.499, 0.6614, 0.8062], ["Y", 0.7471, 0.1688, 0.7323], ["N", 0.9243, 0.8873, 0.4776], ["Y", 0.613, 0.6397, 0.9054], ["Y", 0.2114, 0.1444, 0.8049], ["N", 0.7745, 0.7406, 0.5136], ["O", 0.0423, 0.1832, 0.837], ["O", 0.4444, 0.3718, 0.6592], ["O", 0.9254, 0.2333, 0.7524], ["Y", 0.3183, 0.3288, 0.7083], ["O", 0.7611, 0.5358, 0.8817], ["O", 0.1526, 0.2434, 0.6936], ["Y", 0.6721, 0.6891, 0.6085], ["Y", 0.6843, 0.4563, 0.7366], ["Sc", 0.5496, 0.46, 0.545], ["O", 0.1312, 0.6528, 0.5774], ["O", 0.2021, 0.4906, 0.7083], ["Y", 0.3607, 0.2148, 0.5529], ["Sc", 0.6518, 0.1924, 0.5441], ["Y", 0.5627, 0.9941, 0.8309], ["O", 0.3641, 0.7075, 0.7572], ["O", 0.6983, 0.0227, 0.566], ["Sc", 0.8723, 0.42, 0.9095], ["N", 0.3884, 0.5297, 0.5613], ["O", 0.4613, 0.2658, 0.9511], ["Sc", 0.7145, 0.9095, 0.679], ["Sc", 0.5858, 0.7526, 0.5048], ["O", 0.8016, 0.1543, 0.502], ["O", 0.8896, 0.3633, 0.4718], ["Y", 0.5124, 0.9548, 0.5861], ["O", 0.6851, 0.735, 0.8184], ["Y", 0.898, 0.8272, 0.9185], ["N", 0.0558, 0.7452, 0.6841], ["N", 0.0091, 0.5449, 0.5022], ["Y", 0.1163, 0.1251, 0.9045], ["O", 0.4642, 0.1032, 0.6299], ["O", 0.2232, 0.5234, 0.9435], ["O", 0.7182, 0.0501, 0.7921], ["O", 0.7922, 0.4731, 0.7996], ["O", 0.009, 0.4555, 0.8737], ["Y", 0.1763, 0.4745, 0.5464], ["Y", 0.3154, 0.8893, 0.7765], ["O", 0.5164, 0.5191, 0.8551], ["Y", 0.8706, 0.0743, 0.8369], ["O", 0.9604, 0.7189, 0.862], ["Sc", 0.4025, 0.5167, 0.6263], ["Y", 0.662, 0.3771, 0.8421], ["O", 0.228, 0.4267, 0.6145], ["Y", 0.5034, 0.7285, 0.7008], ["O", 0.0801, 0.9723, 0.6424], ["N", 0.5343, 0.7694, 0.5634], ["O", 0.9335, 0.9181, 0.806], ["Y", 0.9934, 0.222, 0.5171], ["Y", 0.0339, 0.7293, 0.5189], ["Y", 0.0331, 0.0936, 0.702], ["Sc", 0.8457, 0.9533, 0.537], ["O", 0.7238, 0.0346, 0.8842], ["O", 0.9945, 0.6845, 0.95], ["O", 0.8627, 0.6601, 0.6334], ["O", 0.0252, 0.3509, 0.5633], ["O", 0.5634, 0.5923, 0.7481], ["Sc", 0.9597, 0.8101, 0.6276], ["O", 0.6744, 0.0864, 0.6736], ["Y", 0.8215, 0.1, 0.6206]]}, "structure_after_r2scan": {"lattice_angstrom": [[11.361, 0.0, 0.0], [0.0, 11.361, 0.0], [0.0, 0.0, 31.625]], "sites_fractional": [["Ge", 0.9998, 0.0127, 0.4507], ["Ge", 0.2507, 0.2747, 0.4555], ["Ge", 0.9796, 0.4887, 0.4507], ["Ge", 0.2888, 0.7915, 0.4524], ["Ge", 0.4354, 0.0263, 0.4766], ["Ge", 0.7384, 0.284, 0.4578], ["Ge", 0.5152, 0.5254, 0.4427], ["Ge", 0.8027, 0.802, 0.4596], ["Ge", 0.1183, 0.3781, 0.4045], ["Ge", 0.3729, 0.1326, 0.4101], ["Ge", 0.1349, 0.8895, 0.4076], ["Ge", 0.371, 0.6383, 0.4043], ["Ge", 0.6224, 0.379, 0.4022], ["Ge", 0.8678, 0.141, 0.4074], ["Ge", 0.6366, 0.8889, 0.4102], ["Ge", 0.8723, 0.6365, 0.406], ["Ge", 0.9978, 0.2477, 0.3596], ["Ge", 0.255, 0.0062, 0.3604], ["Ge", 0.0073, 0.7561, 0.3619], ["Ge", 0.25, 0.5033, 0.3607], ["Ge", 0.4987, 0.2488, 0.3605], ["Ge", 0.756, 0.0063, 0.3611], ["Ge", 0.5113, 0.7593, 0.362], ["Ge", 0.7529, 0.5068, 0.3595], ["Ge", 0.125, 0.125, 0.3143], ["Ge", 0.375, 0.375, 0.3143], ["Ge", 0.125, 0.625, 0.3143], ["Ge", 0.375, 0.875, 0.3143], ["Ge", 0.625, 0.125, 0.3143], ["Ge", 0.875, 0.375, 0.3143], ["Ge", 0.625, 0.625, 0.3143], ["Ge", 0.875, 0.875, 0.3143], ["Ge", 0.0, 0.0, 0.2694], ["Ge", 0.25, 0.25, 0.2694], ["Ge", 0.0, 0.5, 0.2694], ["Ge", 0.25, 0.75, 0.2694], ["Ge", 0.5, 0.0, 0.2694], ["Ge", 0.75, 0.25, 0.2694], ["Ge", 0.5, 0.5, 0.2694], ["Ge", 0.75, 0.75, 0.2694], ["Ge", 0.125, 0.375, 0.2245], ["Ge", 0.375, 0.125, 0.2245], ["Ge", 0.125, 0.875, 0.2245], ["Ge", 0.375, 0.625, 0.2245], ["Ge", 0.625, 0.375, 0.2245], ["Ge", 0.875, 0.125, 0.2245], ["Ge", 0.625, 0.875, 0.2245], ["Ge", 0.875, 0.625, 0.2245], ["Ge", 0.0, 0.25, 0.1796], ["Ge", 0.25, 0.0, 0.1796], ["Ge", 0.0, 0.75, 0.1796], ["Ge", 0.25, 0.5, 0.1796], ["Ge", 0.5, 0.25, 0.1796], ["Ge", 0.75, 0.0, 0.1796], ["Ge", 0.5, 0.75, 0.1796], ["Ge", 0.75, 0.5, 0.1796], ["Ge", 0.125, 0.125, 0.1347], ["Ge", 0.375, 0.375, 0.1347], ["Ge", 0.125, 0.625, 0.1347], ["Ge", 0.375, 0.875, 0.1347], ["Ge", 0.625, 0.125, 0.1347], ["Ge", 0.875, 0.375, 0.1347], ["Ge", 0.625, 0.625, 0.1347], ["Ge", 0.875, 0.875, 0.1347], ["Ge", 0.0044, 0.9952, 0.0877], ["Ge", 0.249, 0.2506, 0.0878], ["Ge", 0.9977, 0.4954, 0.0895], ["Ge", 0.2511, 0.7537, 0.087], ["Ge", 0.4977, 0.9948, 0.0887], ["Ge", 0.7466, 0.2539, 0.0912], ["Ge", 0.4925, 0.5008, 0.0885], ["Ge", 0.753, 0.7452, 0.089], ["Ge", 0.1226, 0.3768, 0.041], ["Ge", 0.3693, 0.1182, 0.0435], ["Ge", 0.1243, 0.8695, 0.0369], ["Ge", 0.3712, 0.6252, 0.04], ["Ge", 0.6095, 0.3634, 0.0465], ["Ge", 0.8715, 0.1273, 0.0484], ["Ge", 0.6158, 0.857, 0.0446], ["Ge", 0.8661, 0.6084, 0.0432], ["Ge", 0.0024, 0.2322, 0.9988], ["Ge", 0.2327, 0.0249, 0.9913], ["Ge", 0.0356, 0.6865, 0.0038], ["Ge", 0.2045, 0.5405, 0.9982], ["Ge", 0.5168, 0.2136, 0.9987], ["Ge", 0.7274, 0.0124, 0.0105], ["Ge", 0.5176, 0.7184, 0.9905], ["Ge", 0.7132, 0.4937, 0.0001], ["Y", 0.946, 0.3522, 0.8175], ["O", 0.8522, 0.9788, 0.7146], ["O", 0.538, 0.6128, 0.65], ["O", 0.1924, 0.1652, 0.5854], ["Y", 0.221, 0.8575, 0.6581], ["Y", 0.3269, 0.7242, 0.5649], ["O", 0.1041, 0.12, 0.9833], ["O", 0.5433, 0.8814, 0.6486], ["Sc", 0.8649, 0.6646, 0.698], ["O", 0.7105, 0.796, 0.9067], ["Sc", 0.8264, 0.6321, 0.8238], ["O", 0.9906, 0.4466, 0.6453], ["Y", 0.34, 0.3946, 0.8483], ["O", 0.0348, 0.4711, 0.7754], ["O", 0.684, 0.3336, 0.6762], ["O", 0.9561, 0.2436, 0.9439], ["O", 0.7133, 0.755, 0.6991], ["N", 0.2699, 0.0343, 0.936], ["O", 0.0698, 0.0962, 0.492], ["O", 0.8349, 0.4971, 0.702], ["Y", 0.1142, 0.0037, 0.5724], ["Y", 0.3365, 0.874, 0.8961], ["Sc", 0.537, 0.2566, 0.6529], ["Y", 0.7684, 0.1743, 0.9315], ["Y", 0.0132, 0.851, 0.748], ["O", 0.44, 0.8439, 0.8312], ["O", 0.7683, 0.3888, 0.9627], ["N", 0.4161, 0.8685, 0.4754], ["O", 0.9224, 0.2143, 0.6572], ["O", 0.5831, 0.9252, 0.7306], ["O", 0.792, 0.9044, 0.6194], ["N", 0.6234, 0.1042, 0.9788], ["N", 0.3142, 0.3227, 0.7821], ["N", 0.6962, 0.5287, 0.5744], ["O", 0.8768, 0.7128, 0.7618], ["Y", 0.1223, 0.5841, 0.6456], ["N", 0.4814, 0.7906, 0.9406], ["O", 0.2412, 0.5528, 0.8381], ["Y", 0.9969, 0.391, 0.7149], ["O", 0.4987, 0.235, 0.8464], ["Y", 0.7759, 0.5425, 0.5134], ["O", 0.5318, 0.3062, 0.5816], ["O", 0.4834, 0.0117, 0.8963], ["N", 0.8022, 0.2812, 0.8711], ["O", 0.9792, 0.9808, 0.8889], ["O", 0.6293, 0.2974, 0.7711], ["Sc", 0.3932, 0.1602, 0.9077], ["O", 0.3951, 0.0666, 0.7903], ["N", 0.2823, 0.3268, 0.5053], ["O", 0.3005, 0.6821, 0.6415], ["O", 0.2768, 0.902, 0.5916], ["Y", 0.7406, 0.8572, 0.7694], ["O", 0.9791, 0.8495, 0.5681], ["O", 0.3468, 0.9059, 0.7051], ["O", 0.6486, 0.355, 0.5018], ["O", 0.7962, 0.9643, 0.9618], ["O", 0.2102, 0.9796, 0.8413], ["Y", 0.112, 0.604, 0.8919], ["O", 0.1361, 0.0131, 0.7502], ["O", 0.781, 0.2683, 0.5792], ["Y", 0.1878, 0.5895, 0.7729], ["N", 0.4635, 0.0985, 0.5248], ["Sc", 0.473, 0.0232, 0.6899], ["O", 0.461, 0.1923, 0.7126], ["N", 0.579, 0.5865, 0.4878], ["O", 0.9266, 0.0742, 0.5648], ["Y", 0.0863, 0.2884, 0.6223], ["O", 0.2548, 0.2297, 0.8748], ["Y", 0.8013, 0.429, 0.6282], ["Sc", 0.0706, 0.8613, 0.8454], ["Sc", 0.6191, 0.932, 0.9296], ["O", 0.2233, 0.7389, 0.5004], ["Sc", 0.4629, 0.2252, 0.7775], ["O", 0.1389, 0.7767, 0.7906], ["N", 0.619, 0.5991, 0.9736], ["O", 0.1723, 0.7834, 0.8895], ["Y", 0.4917, 0.6635, 0.8062], ["Y", 0.7355, 0.1631, 0.733], ["N", 0.9202, 0.8973, 0.4804], ["Y", 0.606, 0.6405, 0.9043], ["Y", 0.2016, 0.1425, 0.8049], ["N", 0.7587, 0.7553, 0.5135], ["O", 0.0321, 0.1811, 0.8361], ["O", 0.4293, 0.3861, 0.6647], ["O", 0.9112, 0.2346, 0.7496], ["Y", 0.2957, 0.3402, 0.7099], ["O", 0.7507, 0.5344, 0.879], ["O", 0.1364, 0.2501, 0.6935], ["Y", 0.659, 0.7008, 0.609], ["Y", 0.6731, 0.4578, 0.7342], ["Sc", 0.542, 0.4645, 0.5459], ["O", 0.1309, 0.6485, 0.5748], ["O", 0.1836, 0.4986, 0.7076], ["Y", 0.3589, 0.2283, 0.566], ["Sc", 0.6448, 0.2044, 0.5422], ["Y", 0.549, 0.0219, 0.8332], ["O", 0.355, 0.7067, 0.7582], ["O", 0.6803, 0.037, 0.5648], ["Sc", 0.8605, 0.4203, 0.9081], ["N", 0.3829, 0.532, 0.5632], ["O", 0.4571, 0.2666, 0.9507], ["Sc", 0.7026, 0.9183, 0.6769], ["Sc", 0.5707, 0.7663, 0.5037], ["O", 0.7638, 0.163, 0.4934], ["O", 0.8678, 0.3762, 0.4715], ["Y", 0.4988, 0.9651, 0.5866], ["O", 0.6779, 0.7293, 0.8173], ["Y", 0.8902, 0.8267, 0.9191], ["N", 0.0438, 0.7505, 0.6828], ["N", 0.0039, 0.5492, 0.5013], ["Y", 0.1033, 0.1272, 0.9052], ["O", 0.4386, 0.1131, 0.6287], ["O", 0.2138, 0.5204, 0.9436], ["O", 0.708, 0.0514, 0.7923], ["O", 0.7808, 0.4705, 0.7968], ["O", 0.9973, 0.4569, 0.8725], ["Y", 0.1761, 0.4728, 0.5458], ["Y", 0.3051, 0.8889, 0.7782], ["O", 0.5059, 0.5146, 0.8529], ["Y", 0.8598, 0.0732, 0.8383], ["O", 0.9507, 0.7195, 0.8615], ["Sc", 0.3914, 0.524, 0.6281], ["Y", 0.6522, 0.3754, 0.8397], ["O", 0.2229, 0.426, 0.6153], ["Y", 0.4931, 0.7341, 0.7013], ["O", 0.0644, 0.9771, 0.6415], ["N", 0.5218, 0.7825, 0.5618], ["O", 0.9201, 0.9192, 0.8043], ["Y", 0.9399, 0.2266, 0.5235], ["Y", 0.039, 0.7302, 0.5195], ["Y", 0.0184, 0.0994, 0.7024], ["Sc", 0.825, 0.9302, 0.5462], ["O", 0.7117, 0.0389, 0.8842], ["O", 0.9905, 0.6848, 0.9497], ["O", 0.8519, 0.667, 0.6322], ["O", 0.0323, 0.3499, 0.5598], ["O", 0.5598, 0.6, 0.7471], ["Sc", 0.9458, 0.8206, 0.6293], ["O", 0.6595, 0.0959, 0.6701], ["Y", 0.8048, 0.1145, 0.6189]]}, "definitions": "The barrier for holes is the channel's valence edge less the insulator's, and that for electrons is the insulator's conduction edge less the channel's. By our own rule, the glass's valence edge passes over one filled level for every 20 anions, which in oxides usually puts it 0.2 to 0.7 eV under the highest, and with nitrogen can put it further. Its conduction edge passes over up to as many empty levels that are spread over fewer than ten atoms.", "run_times": ["r²SCAN and HSE06 on the channel's crystal in our DFT code (8 atoms): 44 s on 16 vCPUs (Intel Xeon).", "melt, quench and vibrations of the glass with PET-MAD, 6 runs (104 atoms): 2,181 to 2,234 s each on 4 vCPUs (AMD EPYC).", "r²SCAN relaxation of the glass in our DFT code, 6 runs (104 atoms): 133 to 477 s each on 16 vCPUs (AMD EPYC, Intel Xeon).", "levels of the glass in our DFT code, once with HSE06 and twice with dielectric-dependent PBE0, 6 runs (104 atoms): 210 to 479 s each on 16 vCPUs (AMD EPYC, Intel Xeon).", "melt and quench of the insulator on the channel with PET-MAD, 10 runs (228 atoms): 838 to 1,680 s each on 16 vCPUs (AMD EPYC).", "r²SCAN relaxation of the stack in our DFT code, 10 runs (228 atoms): 310 to 1,048 s each on 16 vCPUs (AMD EPYC, Intel Xeon)."]}